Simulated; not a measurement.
{"formula": "CoIr6Pt", "space_group": "C2/m", "property": "plasma frequency and Fermi velocity", "method": {"name": "r²SCAN", "program": "The DFT code and BoltzTraP2 26.3.1", "known_error": "In our tests on 28 metals, its plasma frequencies missed the measured ones by 13% in the median and were mostly too high, most of all in the magnets Fe and FeSn, at 1.7 and 2.6 times the measured."}, "notes": ["BoltzTraP2 interpolated the bands from 12751 irreducible k-points. The sums over the Fermi surface are at 300 K, without spin–orbit coupling. The plasma frequency is Drude's, unscreened. All electrons are taken to have one mean free path λ, which isn't calculated. Correlations that make electrons heavier are left out.", "These are the figures of the magnetic order that is given, and can change much with that order.", "The remaining notes are on the crystal's structure and ground state.", "r²SCAN puts the magnetic metals Cr, Fe and Co too low in energy beside many of their compounds, so one that has been made can seem unstable, most of all where that element is among its competing phases.", "r²SCAN can give a metal moments that are too large, or that the real one lacks, and can choose the wrong order."], "structure": {"cell": {"a": 8.542, "b": 3.827, "c": 7.655, "beta": 116.54}, "sites": [["Co", "2a", 0, 0, 0], ["Ir", "4i", 0.245, 0, 0.3668], ["Ir", "4i", 0.2539, 0, 0.8814], ["Ir", "4i", 0.4999, 0, 0.2457], ["Pt", "2c", 0, 0, 0.5]], "relaxed_in": "r²SCAN", "starting_structure": "a calculated one from the Alexandria database"}, "values": {"plasma_frequency_eV": 5.32, "rms_fermi_velocity_1e5_m_per_s": 4.02, "resistivity_times_mean_free_path_1e-16_ohm_m2": 7.87, "lowest_plasma_frequency_eV": 5.0, "highest_plasma_frequency_eV": 5.59, "resistivity_times_mean_free_path_along_best_axis_1e-16_ohm_m2": 7.21, "resistivity_times_mean_free_path_along_worst_axis_1e-16_ohm_m2": 8.66, "spin_polarisation_of_current_percent": -37}, "ground_state": {"method": "r²SCAN", "program": "dft", "energy_above_hull_meV_per_atom": 69, "magnetic_order": "ferromagnetic"}, "notes_on_the_results": {"notes": ["The plasma frequency is 5.59 eV at 16° from c, 5.34 along b and 5.00 at 16° from the normal to the bc plane, with a root mean square of 5.32.", "The resistivity times λ is 7.21 × 10⁻¹⁶ Ω m² at 13° from [10−1], 7.85 along b and 8.66 at 6° from [101], with a harmonic mean of 7.87.", "The mean plasma frequency is 2.98 eV for the majority spin and 4.40 eV for the minority spin, which add in squares. In these sums the two spins have 0.46 and 0.48 states per eV and atom, with root-mean-square velocities of 3.23 and 4.64 × 10⁵ m/s. With one relaxation time, the current's spin polarisation is 37%, in favour of the minority spin."]}, "run_times": {"this_property": ["r²SCAN single point with band energies, 39 runs (8 atoms, 864 k-points, spin-polarised): from 25 s (bands at 579 k-points) to 45 s (bands at 580 k-points) on 16 vCPUs, summing to 22 min.", "BoltzTraP2, band interpolation and Boltzmann transport, 3 runs (8 atoms, 16 bands): from 5 s (202 irreducible k-points) to 19 s (1,440 irreducible k-points) on 4 vCPUs (AMD EPYC), summing to 31 s.", "BoltzTraP2, band interpolation and Boltzmann transport, 2 runs (8 atoms, 16 bands): 63 s (4,437 irreducible k-points) and 9.0 min (12,751 irreducible k-points) on 32 vCPUs (Intel Xeon).", "Together these used 11 vCPU-hours."]}}